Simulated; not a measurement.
{"formula": "CsUO2(NO3)3", "space_group": "R-3c", "property": "relaxed structure and formation energy", "method": {"name": "r²SCAN", "program": "dft", "known_error": "On compounds of Pa to Cm in our tests, with or without rVV10, it missed over 50 measured formation enthalpies by 0.07 to 0.08 eV per atom and 147 volumes by 2.2% on average."}, "notes": ["A learned potential took the relaxation's first steps, and DFT finished it. No distortion of lower symmetry was looked for, except any that an order of spins or orbitals brings, so the crystal may be unstable against one.", "The values with spin–orbit coupling rest on a further run, with no atom moved. All the others leave it out. With Pa to Cm we haven't tested the coupling's effect on the formation energy against measurement, and it can differ much between functionals and between programs.", "The hull is built from a list of measured and predicted phases of these elements, in the same method. Most of those were relaxed by a learned potential and then loosely by DFT, which in a few left the potential's cell as it was.", "In our tests the cohesive energies of Th to Cm missed by up to 1 eV per atom.", "A label such as O1 counts that element's sites, in the structure's order.", "The formation energy is relative to bcc Cs, α-U, N₂ molecules and O₂ molecules.", "Our list of phases has no other structure of this formula, so none was compared.", "Uranium has no stable isotope, so this crystal is radioactive.", "Where empty 5f levels set the gap, that in r²SCAN can be far narrower than a hybrid functional's, and we haven't tested it against measurement.", "With spin–orbit coupling a gap in r²SCAN is usually too narrow, so it needn't be nearer the real one than the gap without."], "structure": {"cell": {"a": 9.688, "c": 19.514}, "sites": [["Cs", "6b", 0, 0, 0], ["U", "6a", 0, 0, 0.25], ["N", "18e", 0.3012, 0, 0.25], ["O", "12c", 0, 0, 0.1595], ["O", "18e", 0.4262, 0, 0.25], ["O", "36f", 0.0384, 0.4999, 0.9123]], "relaxed_in": "r²SCAN", "before_relaxation": {"source": "a calculated one from the Materials Project", "space_group": "R-3c", "cell": {"a": 9.871, "c": 19.953}, "sites": [["Cs", "6b", 0, 0, 0], ["U", "6a", 0, 0, 0.25], ["N", "18e", 0.2984, 0, 0.25], ["O", "12c", 0, 0, 0.1599], ["O", "18e", 0.4228, 0, 0.25], ["O", "36f", 0.0416, 0.5019, 0.9123]]}}, "values": {"formation_energy_eV_per_atom": -1.294, "energy_above_hull_meV_per_atom": 0, "cohesive_energy_eV_per_atom": 4.53, "band_gap_eV": 3.08, "gap_is_direct": true, "least_direct_gap_eV": 3.08, "density_g_per_cm3": 3.7, "volume_Å3_per_atom": 16.52, "magnetic_order": "none", "formation_energy_with_spin_orbit_eV_per_atom": -1.298, "band_gap_with_spin_orbit_eV": 2.72, "least_direct_gap_with_spin_orbit_eV": 2.72, "dimensions_of_bonding": 3, "is_polar": false, "nearest_neighbours_Å": {"N–O": 1.21, "U–O": 1.77, "Cs–O": 3.11}, "neighbours": {"Cs": "14 O (2 at 3.11, 6 at 3.31 and 6 at 3.48 Å)", "U": "8 O (2 at 1.77 and 6 at 2.48 Å, the nearest two 180° apart) [distorted UO₈ hexagonal bipyramid]", "N": "3 O (1 at 1.21 and 2 at 1.28 Å)", "O1": "1 U at 1.77 Å and 1 Cs at 3.11 Å", "O2": "1 N at 1.21 Å and 2 Cs at 3.31 Å", "O3": "1 N at 1.28 Å, 1 U at 2.48 Å and 1 Cs at 3.48 Å"}, "shortest_distances_of_other_pairs_Å": {"Cs–N": 3.76}, "lowest_mixture_of_other_formulas": [{"formula": "Cs2UO2(NO3)4", "space_group": "P2_1/c", "share_of_atoms": 0.656, "formation_energy_eV_per_atom": -1.243, "structure_is_from": "the Materials Project"}, {"formula": "N2O4", "space_group": "Im-3", "share_of_atoms": 0.188, "formation_energy_eV_per_atom": -0.176, "structure_is_from": "the Materials Project"}, {"formula": "UO3", "space_group": "I4/mmm", "share_of_atoms": 0.125, "formation_energy_eV_per_atom": -3.24, "structure_is_from": "our own calculations"}, {"formula": "O2", "space_group": "C2/m", "share_of_atoms": 0.031, "formation_energy_eV_per_atom": -0.028, "structure_is_from": "the Materials Project"}], "energy_above_that_mixture_meV_per_atom": -40}, "notes_on_the_results": {"notes": ["Through its 8 O, U shares edges with 3 N. Through its 3 O, N shares an edge with 1 U. That count leaves out Cs.", "The relaxed crystal is itself among the listed phases, one from the Materials Project, and the Materials Project or the COD lists a sample in its space group.", "No moments survive from a start with parallel spins.", "The band gap is direct, at the zone-boundary point k = (0.5, 0, 0.5). The valence bands are as high at Γ, to within 0.01 eV. The conduction bands are as low at the zone-boundary point k = (0, 0.5, 1), to within 0.01 eV. Here k is in the reciprocal axes of the conventional cell."]}, "run_times": {"relaxation_and_ground_state": ["The learned potential PET-OMat, first guess at the structure, which DFT may not use (32 atoms): 13 s on 4 vCPUs (AMD EPYC).", "r²SCAN single point, 2 runs (32 atoms): 11 s (80 k-points) and 20 s (3×3×3 k-mesh, spin-polarised) on 16 vCPUs (AMD EPYC).", "r²SCAN single point (32 atoms, 16 k-points): 14 s on 4 vCPUs (AMD EPYC).", "r²SCAN relaxation (32 atoms, 3×3×3 k-mesh, 13 steps): 76 s on 16 vCPUs (AMD EPYC).", "r²SCAN single point with band energies, 2 runs (32 atoms, 3×3×3 k-mesh): 17 s (bands at 36 k-points) and 17 s (bands at 29 k-points) on 16 vCPUs (AMD EPYC).", "r²SCAN+SOC single point with band energies, 2 runs (32 atoms, 16 k-points): 77 s (bands at 10 k-points) and 7.3 min (with a search for the band edges over many further k-points) on 16 vCPUs (AMD EPYC).", "Together these used 3.0 vCPU-hours."]}}